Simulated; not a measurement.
{"film": "amorphous Ga–Zn oxide (Ga:Zn = 1:1)", "defect": "two H in an oxygen vacancy", "series": "Pairs of H in oxygen vacancies in amorphous Ga–Zn oxide (Ga:Zn = 1:1), from site to site", "method": "Plane-wave PAW DFT in our DFT code, at the one k-point (¼, ¼, ¼) and at the film's own fixed lattice. r²SCAN found the structures, with the middle of a smooth cutoff at 330 eV in the searches and then at 540 eV. HSE06, DD-PBE0 and HISS are single points at those structures, at 510 eV. DD-PBE0 has 1/ε∞ = 0.306 of exact exchange, by the film's calculated ε∞, and HISS is a double range-separated hybrid. An even number of electrons was relaxed without spin, and then tested for a lower magnetic state in r²SCAN, but in the hybrids only at saddles with a narrow gap. \"HSE06, relaxed\" is no single point, but has each structure converged again in HSE06. At each charge DFT relaxed starting structures about the site, and for a full shell that stayed there a learned potential proposed more. The lowest form at the site was taken, which needn't be the lowest in the cell. Where hops were searched, it then settled, step by step, into any lower minimum that it reaches with its electrons kept, either over less than 0.2 eV or, if that minimum is no hop away, by a way no higher than its lowest hop. Values are for the settled form unless they say otherwise. At charge 0 only forms with both H on metals were searched, and others may lie lower. At +2, which was searched less widely, the pair is H₂, or one H on metal with a hydroxyl near it. A formation energy has the Fermi level at the conduction edge, counts O from ½O₂ and H from ½H₂ at rest, and has Kumagai and Oba's correction for a charge's images. A level (q/q′) is the Fermi level at which those charges tie. Levels are counted from the same method's conduction edge in the perfect cell, with its atoms at rest, so a negative one is in the gap and a positive one in the band. That edge is at Γ, from a 2×2×2 mesh. Electrons that spread over more than a quarter of the atoms are the band's, and give no value. Atoms' shares and charges, lengths and harmonic wavenumbers are r²SCAN's. A free energy adds the ideal gas and three modes for each atom that comes or goes, and no other change in the film's vibrations or edges. To see whether the glass itself had relaxed, each full shell's form was undone, with any missing O put back in the best of up to 25 holes. A form one hop away wasn't, and may include such a gain. It's the end of one of the lowest few hops, and others may end lower. In, Ga and Zn count as bonded to O within 2.65, 2.35 and 2.5 Å, and to H within 2.45, 2.2 and 2.25. A bond to O is broken or made if it passes that by 0.15 Å on both sides. Coordinates are in Å from the O, the vacant site, the H or the middle of two H.", "film's_making": "The film is modelled by 8 cubic, periodic and stoichiometric cells of 162 atoms, with no surface and no hydrogen of their own. A learned potential cooled each from a melt, at 10 K/ps from 1,900 to 700 K, at no pressure. r²SCAN relaxed the cells to zero pressure, though a cube keeps a shear stress of about 1 GPa, and aged them: it put a vacancy (neutral, and +2) or a proton at each O, or a hydride beside each metal atom, relaxed, undid that and relaxed again, and kept any form that was over 0.04 eV lower with no O–O or metal–metal bond. A wider search can still find lower ones. A sputtered or ALD film isn't made so, and its structure may differ.", "known_errors": "At 34 sites r²SCAN's search was repeated with twice the effort and another seed. Of their 60 forms, 49 kept their energy within 0.05 eV. Seven came out lower, by up to 0.4 eV (about 30% of r²SCAN's gap), and four higher, by up to 0.75. Forms in five compositions were relaxed again in cells eight times as large, in r²SCAN at the lower cutoff and with no new search. Some bare vacancies then gave their electrons to the band, and fell by 0.4 to 1.5 eV (30% of r²SCAN's gap or more), so the small cell can hold forms that a film wouldn't. They were all three neutral ones whose filled level lay within 0.3 eV of the conduction edge, three of 13 from there to 0.7, and seven of nine at +1 within 0.6, but none of 13 deeper forms. With electrons kept at the defect, 39 levels moved by 0.05 eV (root mean square; 4% of that gap), and 81 formation energies by 0.06, but 20 others, in which more than five atoms move over 0.5 Å, by 0.18 (15%). At the same structures, 16 r²SCAN levels differed in VASP by 0.04 eV, and 40 formation energies by 0.07 (root mean squares; 3 and 5% of the gap). From each method's conduction edge, 29 levels lay on average 0.57 eV higher in r²SCAN than in the RPA with G₀W₀'s edge, and 0.40 higher in HSE06 (19 and 14% of G₀W₀'s gap). DD-PBE0's and HISS's differed from the RPA's by 2 and 5% of it (root mean squares), though their gaps are 17% wider.", "lab_check": "We found no measured thermodynamic level or formation energy of this defect in an amorphous film, so those and their trends with composition are unchecked. HSE06's gap of amorphous InGaZnO₄ is 21% under measured ones, and DD-PBE0's and HISS's are 8 to 9% over.", "cell": {"atoms": "Ga36 Zn36 O90", "side_Å": 12.66, "film's_density_g/cm³": 5.17}, "site": "cell 6, site 89 (Ga2Zn), an O that was chosen at random, apart from its cell's others", "that_O_in_the_perfect_film": {"its_metals_(and_how_many_O_each_has)": "Ga at 1.83 Å (4 O), Ga at 1.88 Å (4 O), Zn at 1.99 Å (4 O)", "Bader_charge_e": -1.32, "electron's_potential_energy_over_the_mean_at_O_eV": -0.41, "atoms_within_3.5_Å_xyz": "O 0.00 0.00 0.00; Ga 0.05 0.97 1.56; Ga 0.47 -1.82 0.02; Zn -0.07 0.88 -1.78; Zn -2.50 -1.53 0.11; O 2.92 -0.43 0.05; O -1.05 -2.77 0.11; O 1.73 1.83 1.70; O 1.44 -2.26 -1.48; O 1.87 0.68 -2.34; O 0.02 -0.10 3.12; O -1.18 2.25 1.82; O 1.38 -2.27 1.65; O -2.45 -0.57 1.89; Ga 2.64 -0.89 -1.72; O -1.63 2.09 -1.99; O -2.78 -0.67 -1.72; O -0.42 -0.18 -3.34; Ga 3.12 1.35 0.55"}, "cell's_gap_eV": {"r²SCAN": 1.76, "HSE06": 2.97, "DD-PBE0": 4.23, "HISS": 3.91, "HSE06, relaxed": 2.98}, "calculated_static_permittivity_in_the_correction": 10.8, "charges": [{"charge": "+2", "starting_structures": "31, of which 1 went to another place or bonding", "hydrogen_is": "one H on metal and a hydroxyl", "hydrogen": [{"nearest_O_Å": 2.841, "its_metals": "Ga at 1.61 Å (3 O), Zn at 1.95 Å (3 O)", "other_H_Å": 2.804, "Bader_charge_e": -0.43}, {"nearest_O_Å": 0.974, "next_O_Å": 1.81, "between_those_O_Å": 2.74, "nearest_O's_metals": "Zn at 1.96 Å (4 O), Zn at 2.01 Å (4 O), Zn at 2.09 Å (4 O)", "other_H_Å": 2.804, "Bader_charge_e": 0.59}], "from_the_chosen_site_Å": 1.31, "film's_change": {"furthest_move": "Ga by 0.98 Å", "move_over_0.5_Å": "1 Ga, 1 Zn and 1 O", "bonds_broken": "3 Zn–O", "bonds_made": "1 Ga–O and 1 Zn–O"}, "atoms_within_3.5_Å_xyz": "H 0.83 0.43 -1.04; H -0.83 -0.43 1.04; Ga 0.97 1.10 0.42; O 0.75 -0.15 1.88; O -1.71 -0.82 0.86; O -0.21 2.44 0.68; Zn -1.78 -1.67 -1.05; O -0.24 -2.64 -0.72; Ga 1.19 -1.97 2.05; Zn 0.82 0.98 -2.91; Zn -3.18 0.33 0.25; O 2.67 1.82 0.70; O -1.85 -0.67 -2.72; Ga 1.49 -2.87 -1.02; O 2.31 -2.45 0.65", "H's_wavenumbers_cm⁻¹": [3522, 1686, 990, 767, 691, 643], "formation_energy_eV": {"r²SCAN": 4.01, "HSE06": 4.47, "DD-PBE0": 5.54, "HISS": 5.34, "HSE06, relaxed": 4.49}, "of_which_the_images'_correction_in_r²SCAN_eV": 0.53, "to_add_for_a_free_energy_eV": {"for its O, against 0.2 bar of O₂": {"100 °C": -0.4}, "for its H, against 0.05 bar of H₂": {"100 °C": 0.75}, "note": "Those two gases can't be in equilibrium together. In H₂, water sets a far lower potential for O, which wasn't calculated."}}, {"charge": "+1", "starting_structures": "2, of which 1 trapped their charge elsewhere in the film and 1 gave electrons to the conduction band", "no_form": "r²SCAN found none here, and the hybrids weren't tried."}, {"charge": "0", "starting_structures": "39", "hydrogen_is": "two H on metals", "hydrogen": [{"nearest_O_Å": 2.82, "its_metals": "Ga at 1.63 Å (3 O), Zn at 1.97 Å (3 O)", "other_H_Å": 2.665, "Bader_charge_e": -0.44}, {"nearest_O_Å": 2.612, "its_metals": "Ga at 1.67 Å (4 O), Zn at 1.76 Å (3 O)", "other_H_Å": 2.665, "Bader_charge_e": -0.46}], "from_the_chosen_site_Å": 1.15, "film's_change": {"furthest_move": "Ga by 2.29 Å", "move_over_0.5_Å": "1 Ga and 1 Zn", "bonds_broken": "1 Ga–O and 2 Zn–O", "bonds_made": "1 Ga–O"}, "atoms_within_3.5_Å_xyz": "Zn -0.25 -0.02 -1.28; H -0.28 -1.28 0.23; H 0.28 1.28 -0.23; Ga 0.16 2.07 1.24; O 1.70 -0.36 -1.94; O -1.97 1.02 -1.58; Ga 0.20 -2.82 0.45; O 1.68 1.20 1.99; O -1.36 1.51 2.05; O 2.53 -1.37 0.53; O -0.60 -1.20 -2.76; Ga 2.96 0.37 0.96; Ga 2.41 -1.93 -1.25; Zn -1.85 -0.23 2.87", "H's_wavenumbers_cm⁻¹": [1690, 1591, 776, 762, 713, 678], "formation_energy_eV": {"r²SCAN": 3.94, "HSE06": 3.93, "DD-PBE0": 3.99, "HISS": 4.23, "HSE06, relaxed": 3.92}, "a_lower_form_one_hop_away": {"hop": "from two H on metals to one H on metal and a hydroxyl", "barrier_in_r²SCAN_eV": 1.39, "formation_energy_eV": {"r²SCAN": 3.83, "HSE06": 3.75, "DD-PBE0": 3.85, "HISS": 4.13, "HSE06, relaxed": 3.74}}, "to_add_for_a_free_energy_eV": {"for its O, against 0.2 bar of O₂": {"100 °C": -0.4}, "for its H, against 0.05 bar of H₂": {"100 °C": 0.62}, "note": "Those two gases can't be in equilibrium together. In H₂, water sets a far lower potential for O, which wasn't calculated."}}], "level_(+2/0)_from_the_conduction_edge_eV": {"r²SCAN": -0.04, "HSE06": -0.27, "DD-PBE0": -0.78, "HISS": -0.55, "HSE06, relaxed": -0.29}, "that_level_with_the_lower_forms_one_hop_away_eV": {"r²SCAN": -0.09, "HSE06": -0.36, "DD-PBE0": -0.85, "HISS": -0.6, "HSE06, relaxed": -0.38}, "stable_charge_at_the_conduction_edge,_before_any_hop": {"r²SCAN": "0", "HSE06": "0", "DD-PBE0": "0", "HISS": "0", "HSE06, relaxed": "0"}, "those_methods_agree_on_it": true, "formation_energy_of_this_site's_vacancy_with_no_H,_before_any_settling_elsewhere,_by_charge_eV": {"+2": {"r²SCAN": 5.19, "HSE06": 5.63, "DD-PBE0": 6.73, "HISS": 6.6, "HSE06, relaxed": 5.64}, "0": {"r²SCAN": 4.34, "HSE06": 4.23, "DD-PBE0": 4.33, "HISS": 4.65, "HSE06, relaxed": 4.22}}, "energy_of_filling_it_from_H₂,_for_each_H,_with_electrons_at_the_conduction_edge_eV": {"from charge 0 to 0": {"r²SCAN": -0.2, "HSE06": -0.15, "DD-PBE0": -0.17, "HISS": -0.21, "HSE06, relaxed": -0.15}, "from charge +2 to 0": {"r²SCAN": -0.62, "HSE06": -0.85, "DD-PBE0": -1.37, "HISS": -1.18, "HSE06, relaxed": -0.86}}, "notes": ["At charge 0, the film doesn't go back once the defect is undone, but in r²SCAN stays 0.75 eV over where it began."], "note_on_the_runs": "A run of rough relaxations has up to four, with the time of all and the steps of the longest.", "run_times": ["rough r²SCAN relaxations of a search, in our DFT code, 29 runs (162 to 163 atoms): 56 to 1,544 s each on 4 vCPUs (AMD EPYC, Intel Xeon).", "relaxations with a learned potential, and not DFT, 2 runs (163 atoms): 5 to 6 s each on one shared H100.", "r²SCAN relaxation and single point, in our DFT code, 4 runs (162 to 163 atoms): 207 to 550 s each on 8 vCPUs (AMD EPYC, Intel Xeon).", "single points in HSE06, DD-PBE0, HISS, with the search for lower states, in our DFT code, 3 runs (162 to 163 atoms): 41 to 62 s each on one H100.", "HSE06 relaxation and single point, in our DFT code, 3 runs (162 to 163 atoms): 20 to 38 s each on one H100.", "r²SCAN force constants by finite differences, in our DFT code, 3 runs (162 to 163 atoms): 199 to 625 s each on 8 vCPUs (AMD EPYC, Intel Xeon).", "the molecule O₂ in each method, in our DFT code (2 atoms): 79 s on one H200.", "the molecule H₂ in each method, in our DFT code (2 atoms): 50 s on one H200.", "single points in r²SCAN, HSE06, DD-PBE0, HISS, with the search for lower states, in our DFT code (162 atoms): 131 s on one H100.", "single points in HSE06, with the search for lower states, in our DFT code (162 atoms): 38 s on one H100."]}